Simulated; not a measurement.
{"series": "Guests in place of Si at the Σ5 (210) twin boundary of CoSi (B20)", "what_changes": "the guest", "about": "These values are gathered from the members' own records, and the series may have further members that aren't given here. A pair of members is compared in the methods that have both. The methods disagree on it if two put it in opposite orders, each by more than any stated margin, and it's otherwise too close to tell if one is within that margin. Signs are counted likewise. A percentage is null where the mean size is within the margin. Agreement between methods doesn't show that they're right.", "quantities": [{"quantity": "segregation energy, in eV: the guest's lowest form at the boundary less its lowest in the bulk, so negative where it's bound", "methods_and_checks": ["A guest is kept to its named sort of site, in the bulk too, though it may prefer another. In our tests on 6 cases in conducting compounds, twice the area moved the lowest segregation energy by 0.03 eV on average (3% of the mean size, and at most 0.05 eV), and the change in the work of separation by 0.02 eV on average (2% of the mean size, and at most 0.03 eV). Harder searches on other potentials found a form over 0.05 eV lower, in the bulk or at the boundary, in 1 of 20 random cases, and on the faces in 1 of 20. The wider cells were of NiAl, RuAl and TiN, the searches were in those, ZrN and TaN, and neither had a silicide or an antisite. Too few measurements could be compared to pass or fail our segregation energies in conducting compounds. Against the only one, a loosely measured free energy in NiAl, r²SCAN bound the guest too strongly, by 438% of the measured size."], "members": [{"member": "B in place of Si"}, {"member": "C in place of Si"}, {"member": "Al in place of Si"}, {"member": "P in place of Si"}, {"member": "S in place of Si"}, {"member": "Cl in place of Si"}, {"member": "Co in place of Si"}, {"member": "Cu in place of Si"}, {"member": "As in place of Si"}, {"member": "Sb in place of Si"}]}, {"quantity": "change in the ideal work of separation, in eV for each guest, when the boundary is parted into two free faces, with the guest in its lowest form on or just under either face", "methods_and_checks": ["A guest is kept to its named sort of site, in the bulk too, though it may prefer another. In our tests on 6 cases in conducting compounds, twice the area moved the lowest segregation energy by 0.03 eV on average (3% of the mean size, and at most 0.05 eV), and the change in the work of separation by 0.02 eV on average (2% of the mean size, and at most 0.03 eV). Harder searches on other potentials found a form over 0.05 eV lower, in the bulk or at the boundary, in 1 of 20 random cases, and on the faces in 1 of 20. The wider cells were of NiAl, RuAl and TiN, the searches were in those, ZrN and TaN, and neither had a silicide or an antisite. Too few measurements could be compared to pass or fail our changes to cohesion in conducting compounds. r²SCAN had the right sign for 0 of 2 guests that mechanical tests find to strengthen NiAl's boundaries, or for 2 of 2 with the guest left where the cut finds it. No other compound was checked."], "members": [{"member": "B in place of Si"}, {"member": "C in place of Si"}, {"member": "Al in place of Si"}, {"member": "S in place of Si"}, {"member": "Cl in place of Si"}, {"member": "Co in place of Si"}, {"member": "Cu in place of Si"}, {"member": "As in place of Si"}, {"member": "Sb in place of Si"}]}]}